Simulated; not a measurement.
{"formula": "YCo2Ga2", "space_group": "I4/mmm", "property": "magnetic moments under pressure", "method": {"name": "r²SCAN, from cells of slightly less and more volume with the shape and atoms relaxed, at 0 K", "program": "dft", "known_error": "In our tests of r²SCAN on three strongly magnetic metals, the net moment's fall with pressure was within 12% of the measured one in two of them, but three times too small in YFe₂, and in 29 crystals whose d ln m/d ln V was 1 or more, another meta-GGA found no magnetic order in half, and typically differed by a factor of two in the rest."}, "notes": ["The remaining notes are on the crystal's structure and ground state.", "r²SCAN puts the magnetic metals Cr, Fe and Co too low in energy beside many of their compounds, so one that has been made can seem unstable, most of all where that element is among its competing phases.", "r²SCAN can give a metal moments that are too large, or that the real one lacks, and can choose the wrong order."], "values": {"log_moment_slope_with_log_volume": 2.62, "hydrostatic_bulk_modulus_GPa": 97.3}, "structure": {"cell": {"a": 4.11, "c": 9.661}, "sites": [["Y", "2a", 0, 0, 0], ["Co", "4d", 0, 0.5, 0.25], ["Ga", "4e", 0, 0, 0.368]], "relaxed_in": "r²SCAN", "starting_structure": "a calculated one from the Open Quantum Materials Database"}, "ground_state": {"method": "r²SCAN", "program": "dft", "energy_above_hull_meV_per_atom": 94, "magnetic_order": "antiferromagnetic"}, "notes_on_the_results": {"notes": ["With 2% less and more volume (steps of 0.02 in ln V), and the shape and atoms relaxed, in the same magnetic order, the pressure changes by +2.02 and −1.87 GPa, which is a bulk modulus of 97.3 GPa. Each 1% of volume changes a by 0.37% and c by 0.26%.", "The integral of the spin density's size, which is 0.61 μB per atom, changes by −5.54% when squeezed and by +4.93% when stretched, so d ln m/d ln V is 2.62."]}, "run_times": {"this_property": ["r²SCAN relaxation in a fixed cell, 5 runs (5 atoms, 1,125 k-points, spin-polarised): from 11 s (1 step) to 23 s (3 steps) on 16 vCPUs (AMD EPYC), summing to 90 s."]}}